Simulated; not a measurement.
{"formula": "Sr2RhSbO6", "space_group": "P2_1/c", "property": "point defect", "of": {"defect": "F on O's site", "site": ["O", "4e", 0.1867, 0.2125, 0.464]}, "method": {"name": "HSE06 supercell at one k-point, with the atoms held where r²SCAN left them after a search in PBEsol, and corrected for its size", "program": "VASP 6.6.1, with our DFT code for the band gap and the permittivities, and pydefect 0.10.1 for the correction"}, "notes": ["Charges from +1 to −1 were calculated, in a supercell of 80 atoms whose images lie 11.2 Å apart. There, at one mean-value k-point, away from Γ, VASP relaxed twelve defect structures with PBEsol, and then, with r²SCAN, the best at each charge that the defect held. A relaxation stops, often at its first step in the second functional, once it is predicted to gain under 4 meV more in the first or 8 meV in the second, and that gain is counted. One that runs out of steps may have up to 50 meV left. The size correction (after Kumagai and Oba) uses a static permittivity of 14.4 to 15.7 by axis. Of three sites it is on the one that is lowest at a charge of +1, by 0.03 and 0.07 eV in PBEsol. Its other charges were started only there, and on another site its levels may differ.", "Only the nearest neighbours are listed, so longer bonds may be left out."], "caution": "Some of these results are doubtful; see the notes after them.", "structure": {"cell": {"a": 5.649, "b": 5.61, "c": 9.743, "beta": 125.35}, "sites": [["Sr", "4e", 0.2438, 0.0292, 0.7491], ["Rh", "2a", 0, 0, 0], ["Sb", "2d", 0.5, 0, 0.5], ["O", "4e", 0.1867, 0.2125, 0.464], ["O", "4e", 0.253, 0.7211, 0.464], ["O", "4e", 0.3238, 0.0086, 0.255]], "relaxed_in": "r²SCAN", "starting_structure": "a calculated one from the Alexandria database"}, "values": {"host_band_gap_eV": 2.03, "stable_charges": [1, 0], "further_charges_may_be_stable": true, "transition_levels": [{"charges": "+1/0", "above_valence_band_eV": null, "below_conduction_band_eV": null}]}, "ground_state": {"method": "r²SCAN", "program": "our DFT code", "energy_above_hull_meV_per_atom": 19, "magnetic_order": "none"}, "notes_on_the_results": {"notes": ["VASP then ran HSE06 on three of the defect's structures and on the perfect cell, with the atoms held. Those are the states that were stable in r²SCAN or might become so, and the hybrid hasn't tested any other charge. The valence-band top is the perfect cell's highest level, moved by r²SCAN's step from its k-point to the true top, and the gap of 2.0 eV is HSE06's by our DFT code. These values leave out spin–orbit coupling, which narrows the ground state's gap by 0.04 eV.", "As the Fermi level rises through the gap, the defect's charge goes from +1 to 0. (+1/0) isn't settled: at a charge of 0, the study in r²SCAN, with self-interaction taken out, traps its electron, and the hybrid binds it less than that study does, and by under 0.6 eV if at all, on a structure from that study. It isn't known whether the defect can turn negative.", "Counting from the valence-band top, the study from r²SCAN's energies, in the same gap, has (+1/0) at 1.69 eV. That study's energy at a charge of 0 isn't plain r²SCAN's, whose self-interaction tends to spread a carrier. The trapped electron's energy is taken from its orbital, as calculated in the same structure without that carrier. Not all of that study's levels are settled.", "At a charge of +1, it has 1 Rh at 2.12 Å, 1 Sb at 2.17 Å and 3 Sr at 2.57 to 2.87 Å, where O had 1 Sb at 1.99 Å, 1 Rh at 2.07 Å and 3 Sr at 2.49 to 2.80 Å.", "With self-interaction taken out, the study in r²SCAN traps an electron 0.34 eV from the conduction-band bottom, at a charge of 0. Methods can differ by half an eV or more on such a carrier, even on one structure.", "At a charge of −1 the extra electrons spread widely from each of the search's usual starting structures that settled in PBEsol, whose conduction band lies too low. So four distorted starting structures were relaxed again at a k-point where that band lies 0.20 eV higher. None gave a settled structure with those electrons localised in the gap. A DX centre isn't ruled out.", "These further numbers aren't settled. A state at a charge of 0 isn't counted, since a carrier is bound less than in r²SCAN with its self-interaction taken out. If it is counted, then by HSE06's own states, at +1 and 0, (+1/0) lies 0.22 eV below the conduction-band bottom.", "No starting structure put a second electron into the first one's distortion, so a state with two may lie lower than any here, which would deepen its level or add one.", "The remaining notes are on the crystal's structure and ground state.", "In our tests on compounds of Rh, Ir, Pd, Pt or Au with oxygen or a halogen, so narrow a gap in r²SCAN was typically 45 to 65% narrower than HSE06's, which may itself be too wide."], "on_the_method": {"known_error": "Twenty donors' levels were 0.13 eV from measured ones on average, but the eight deeper than 0.1 eV were 0.3 off and the worst 1.2."}}, "run_times": {"this_property": ["Our DFT code, r²SCAN single point (20 atoms, 36 k-points): 11 s on 4 vCPUs (Intel Xeon).", "Our DFT code, HSE06 single point with band energies (20 atoms, 75 k-points, bands at 1 k-point): 3.1 min on 16 vCPUs (Intel Xeon).", "Our DFT code, r²SCAN single point with band energies (20 atoms, 80 k-points, bands at 4 k-points): 16 s on 4 vCPUs (Intel Xeon).", "Our DFT code, r²SCAN DFPT Γ-point phonons, permittivity and Born charges with their ground state (20 atoms, 96 k-points, further k-points of its own for the field's response): 2.6 min on 16 vCPUs (Intel Xeon).", "pydefect, finite-size charge corrections, 16 runs: 1 to 3 s each on 4 vCPUs, summing to 32 s.", "Its runs, timed or not, include those on the perfect crystal, and the semilocal search for the defect's structures."]}}